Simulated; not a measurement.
{"formula": "Rb2MnI4", "space_group": "P2_1/m", "property": "refractive index and optical absorption", "method": {"name": "r²SCAN+U+rVV10 by independent particles, moved to HSE06's gap, without excitons, local fields, phonons or spin–orbit coupling", "program": "dft", "known_error": "We have no test on magnets, and in our tests on 54 other crystals with direct gaps over 1.2 eV, it missed the refractive index measured below the gap by 3% on average."}, "notes": ["In a magnet one shift for all transitions is crude, and those within an ion's own shell, which colour many such crystals, are missing. If p, d or f levels of I form a band edge, spin–orbit coupling mixes them, which can brighten a weak or forbidden transition, though not one that parity forbids, and can shrink the spread between polarisations.", "Spin–orbit coupling, which is left out, narrows the band gap by an estimated 0.18 eV, and may move the onsets by as much.", "The onsets share the error of HSE06's gap. We have no test on such salts of divalent manganese, and in our tests on ten ionic halides without moments, to which it gave 4 to 6 eV, HSE06 was 1.1 to 2.6 eV narrower than the measured band gap.", "The remaining notes are on the crystal's structure and ground state.", "In our tests on five chlorides and bromides, the gap in r²SCAN with a U was up to 1.5 eV too narrow.", "With spin–orbit coupling a gap in r²SCAN+U+rVV10 is usually too narrow, so it needn't be nearer the real one than the gap without.", "r²SCAN+U+rVV10 can choose the wrong magnetic order, or give one to a crystal that really has none."], "caution": "The crystal's structure or ground state is in some doubt; see the notes after the results.", "structure": {"cell": {"a": 7.817, "b": 8.126, "c": 10.185, "beta": 109.27}, "sites": [["Rb", "2e", 0.2058, 0.25, 0.0443], ["Rb", "2e", 0.2755, 0.25, 0.577], ["Mn", "2e", 0.7873, 0.25, 0.2076], ["I", "2e", 0.5785, 0.25, 0.3717], ["I", "2e", 0.6104, 0.25, 0.9291], ["I", "4f", 0.02, 0.5075, 0.2713]], "relaxed_in": "r²SCAN+U+rVV10 (U = 1.7 eV on Mn)", "starting_structure": "a calculated one, made by putting other elements into a structure from the Materials Project or the Crystallography Open Database and relaxing it with the learned potential PET-OMat"}, "values": {"refractive_index_at_long_wavelengths": 1.83, "electronic_permittivity": 3.34, "refractive_index_at_589_nm": 1.88, "refractive_index_at_589_nm_by_polarisation": {"along b": 1.87, "nearly perpendicular to the bc plane": 1.88, "at 6° from c": 1.88}, "birefringence_at_long_wavelengths": 0.013, "birefringence_at_589_nm": 0.012, "abbe_number": 23, "onset_of_direct_absorption_at_1_per_μm_eV": 4.46, "onset_above_band_gap_eV": 0.07, "onset_of_direct_absorption_at_10_per_μm_eV": 4.94, "direct_absorption_at_589_nm_per_μm": 0, "efficiency_of_an_ideal_solar_cell_0.5_μm_thick_by_direct_absorption_percent": 0.0}, "ground_state": {"method": "r²SCAN+U+rVV10", "program": "dft", "energy_above_hull_meV_per_atom": 0, "magnetic_order": "antiferromagnetic"}, "notes_on_the_results": {"notes": ["Every transition is moved up by 0.57 eV, which makes the least direct gap 4.39 eV, as in HSE06. That is also its band gap.", "The transition across r²SCAN+U+rVV10's least direct gap is weak: its Kane energy 2|p|²/m is 0.41 eV, as a mean over polarisations. The first transition at that point whose mean Kane energy is 1 eV or more lies 0.19 eV higher.", "Some polarisation reaches 1 per μm at 4.39 eV, and at 4.61 eV all of them do, a spread of 0.22 eV. The first polarisation lies along b and the last at 11° from c, 89° apart.", "Up to 11 eV, the mean ε₂, smoothed by 0.1 eV, has peaks of 2.7 at 5.2 eV and 6.3 at 7.3 eV.", "The remaining notes are on the crystal's structure and ground state.", "The ground state's band edges weren't searched for again with spin–orbit coupling, so its gap with that may be too wide."]}, "run_times": {"this_property": ["HSE06 single point with band energies (28 atoms, 4 k-points, bands at 6 k-points, spin-polarised): 92 s on 32 vCPUs (Intel Xeon).", "r²SCAN+U+rVV10 single point with independent-particle optics (28 atoms, 36 k-points, 422 bands, k·p interpolation between the k-points, spin-polarised): 9.6 min on 16 vCPUs (Intel Xeon).", "r²SCAN+U+rVV10 single point with independent-particle optics (28 atoms, 36 k-points, 1 k-point for the optics, 109 empty bands, spin-polarised): 2.9 min on 16 vCPUs (Intel Xeon).", "Together these used 4.2 vCPU-hours."]}}